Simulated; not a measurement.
{"formula": "Al2SiO5", "space_group": "Pnma", "property": "point defect", "of": {"defect": "Ti on Al's site", "site": ["Al", "4c", 0.1549, 0.25, 0.3575]}, "method": {"name": "r²SCAN supercell at one k-point, searched from several starting structures in PBEsol, relaxed in VASP, given its energies by single points in our DFT code, corrected for its size, and set against HSE06's band edges", "program": "VASP 6.6.1 for the supercells' structures, with our DFT code for their energies, our DFT code for the band edges and the permittivity, and pydefect 0.10.1 for the correction", "known_error": "Twenty-nine levels of Ti to Cu, nearly all in tetrahedral semiconductors, were 0.2 eV from measured ones on average, but both in gaps of over 3.5 eV were 0.8 too high; formation energies were 0.5 eV off for Schottky and Frenkel pairs, nearly all in halides, and a like calculation of neutral oxygen vacancies was 0.8 eV off. All those tests but the oxygen vacancies' had VASP's energies for the supercells, and not our DFT code's. The cells weren't relaxed again in our DFT code, which would usually change the energies only slightly. A capture's relaxation and emission peak are more sensitive to that."}, "notes": ["Where Ti has a partly filled d or f shell, its levels are less sure, since r²SCAN misplaces such a shell.", "The remaining notes are on the crystal's structure and ground state.", "The gap in r²SCAN is typically 20 to 30% too narrow, by our tests."], "caution": "Some of these results are doubtful; see the notes after them.", "structure": {"cell": {"a": 7.68, "b": 5.767, "c": 7.499}, "sites": [["Al", "4a", 0, 0, 0], ["Al", "4c", 0.1549, 0.25, 0.3575], ["Si", "4c", 0.3403, 0.25, 0.8464], ["O", "4c", 0.0017, 0.25, 0.5231], ["O", "4c", 0.0665, 0.25, 0.1431], ["O", "4c", 0.4091, 0.25, 0.6399], ["O", "8d", 0.2227, 0.0143, 0.8742]], "relaxed_in": "r²SCAN", "starting_structure": "a measured one from the Crystallography Open Database"}, "values": {"host_band_gap_eV": 7.07, "stable_charges": null, "transition_levels": [{"charges": "+1/0", "above_valence_band_eV": 4.48, "below_conduction_band_eV": 2.59}, {"charges": "0/-1", "above_valence_band_eV": null, "below_conduction_band_eV": null}, {"charges": "-1/-2", "above_valence_band_eV": null, "below_conduction_band_eV": null}], "formation_energy_with_fermi_level_at_valence_band_top_eV": {"+1": -3.32, "0": 1.16, "-1": null, "-2": 13.97, "-3": 21.56}, "formation_energy_with_fermi_level_in_mid_gap_eV": 0.21, "growth_for_these_energies": {"favours_the_defect": "most", "chemical_potentials_from_elements_at_0_K_eV": {"Ti": -1.32, "Al": -1.68}, "in_equilibrium_with": ["solid SiO₂ from the Materials Project", "solid Ti₂O₃ from the Materials Project"]}, "unpaired_electrons": {"+1": 0, "0": 1, "-1": 0, "-2": 1}, "capture_of_a_carrier": {"charge_before": 0, "captures": "hole", "zero_phonon_line_eV": 4.48, "relaxation_energy_eV": 1.55, "mean_phonon_energy_meV": 82, "huang_rhys_factor": null, "classical_barrier_to_nonradiative_capture_eV": null, "emission_peak_if_radiative_eV": 2.93, "emission_width_at_300_K_eV": 0.87}}, "ground_state": {"method": "r²SCAN", "program": "our DFT code", "energy_above_hull_meV_per_atom": 0, "magnetic_order": "none"}, "notes_on_the_results": {"notes": ["Charges from +1 to −3 were calculated, in a supercell of 64 atoms whose images lie 9.5 Å apart. There, at one mean-value k-point, away from Γ, VASP relaxed 22 defect structures with PBEsol, and then, with r²SCAN, the best at each charge that the defect held. A relaxation stops, often at its first step in the second functional, once it is predicted to gain under 4 meV more in the first or 8 meV in the second, and that gain is counted. One that runs out of steps may have up to 50 meV left. The size correction (after Kumagai and Oba) uses a static permittivity of 6.5 to 7.5 by axis. Of two sites it is on the one that is lowest at a charge of +1, by 0.18 eV in PBEsol. Its other charges were started only there, and on another site its levels may differ.", "Aligned by the mean electrostatic potential, HSE06's valence-band top lies 0.90 eV below r²SCAN's, and its conduction-band bottom 0.20 eV above r²SCAN's, whose gap is 5.97 eV with the supercell's settings. Unless it is said below, a deep level stays put while those edges move, so its depth changes by that edge's shift.", "The formation energies and levels are from single points in our DFT code with r²SCAN, at the same k-point, on the structures that VASP relaxed: the perfect cell's and the defect's at charges of +1, 0, −1, −2 and −3. The elements' energies are our DFT code's too, as the chemical potentials are. The structures, the spins, the orbitals that decide which states count and the relaxation that follows a capture are VASP's. So are r²SCAN's own gap and band edges above, and the energy by which the perfect crystal traps a carrier, which therefore compares only roughly with the energies here.", "At a charge of +1, it has 4 O at 1.77 to 1.85 Å, where Al had 4 O at 1.71 to 1.80 Å. At a charge of 0, with one unpaired electron and 97% of the atoms' spin on one Ti, it has 4 O at 1.84 to 1.99 Å, where Al had 4 O at 1.71 to 1.80 Å. At a charge of −2, with one unpaired electron and 93% of the atoms' spin on one Ti, it has 4 O at 1.96 to 2.13 Å, where Al had 4 O at 1.71 to 1.80 Å, and lies 0.5 Å off the site, and one O atom has moved 1.4 Å off its site.", "At a charge of 0 the defect can capture a hole from the valence-band top, which frees 4.48 eV. The atoms then move, by 2.7 amu^½ Å in mass-weighted distance, and give 1.55 eV to phonons, so the emission peaks at 2.93 eV. Of that relaxation, 0.51 eV is the correction for the cell's size, mostly for the ions' polarisation beyond it. The motion and its forces are only those within the cell. By the forces that set off that motion, the phonons' mean energy is 82 meV. That makes the band 0.84 eV wide at half its height in the cold, and 0.87 eV at 300 K. The classical barrier to capture and the Huang–Rhys factor are too sensitive to the small forces that were left on the initial structure to be given. Any error in HSE06's gap passes into these energies. Stiff modes rule the phonons' mean energy, so a Huang–Rhys factor made from it would be a lower bound. This isn't the light of a transition within Ti's own d or f shells, which wasn't calculated. The hole is taken from its band's edge, though by this method it first traps itself in this crystal, by 1.06 eV, which would lower the zero-phonon line by as much. In our tests in GaN, this method's emission peaks were 0.15 to 0.9 eV too low.", "The closed shell at a charge of −1 came out unstable beside a stable open one, from whose structure it wasn't started. So a lower form or spin of it may have been missed, and its energy and levels aren't settled.", "These numbers aren't settled, and are only for information. The charges that came out stable are +1, 0 and −2. With the Fermi level at the valence-band top, the formation energy came out at 8.13 eV at a charge of −1. Counted from the valence-band top, the runs put the level (0/−2) at 6.41 eV.", "O₂ is taken as no richer than at 1000 K and 1 bar, and all else is at 0 K. With the Fermi level less than 3.32 eV above the valence-band top, or less than 0.08 eV below the conduction-band bottom, its energy is below zero, so it would form until it had pushed the Fermi level back.", "The size correction reaches 2.3 eV, so the energy at a charge of −3 is less sure. Its structure at a charge of −1 isn't described here, and may differ by bonds that are broken or made. Each charge's spin was chosen at a k-point that splits degenerate levels, and in PBEsol unless another came close there, so a higher one may be the true one. Only the nearest neighbours are listed, so longer bonds may be left out. HSE06 often makes so wide a gap too narrow, by a few tenths of an eV or, in the widest, by over 2 eV, so levels may lie further from one edge or both than is given, and one just inside the true gap may be missed. The edges' error also passes into the formation energies of charged states, and of those with a shallow or localised carrier.", "Another form of this crystal is 5 meV per atom lower, so this one may be unstable to a distortion that this supercell can't hold."]}, "run_times": {"this_property": ["Our DFT code, r²SCAN single point (32 atoms, 36 k-points): 11 s on 4 vCPUs (AMD EPYC).", "Our DFT code, HSE06 single point with band energies (32 atoms, 16 k-points, bands at 2 k-points): 62 s on 16 vCPUs (AMD EPYC).", "Our DFT code, r²SCAN single point with band energies (32 atoms, 54 k-points, bands at 4 k-points): 15 s on 4 vCPUs (AMD EPYC).", "Our DFT code, r²SCAN DFPT Γ-point phonons, permittivity and Born charges with their ground state (32 atoms, 36 k-points, further k-points of its own for the field's response): 47 s on 16 vCPUs (AMD EPYC).", "pydefect, finite-size charge corrections, 25 runs: 1 to 3 s each on 4 vCPUs (Intel Xeon), summing to 50 s.", "Our DFT code, r²SCAN single point, 6 runs (64 atoms, 1 k-point): from 10 s to 34 s (spin-polarised) on 4 vCPUs (Intel Xeon), summing to 2.3 min.", "Its runs, timed or not, include those on the perfect crystal, and any on an element, but not those behind its hull of competing phases."]}}